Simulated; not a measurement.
{"fragment": "CH3CC", "formula": "C3H3", "covered_by": "Al*, 12 in the cell, or 12.8 a nm²", "face": "NiAl(110)", "about": "Part of a network of reactions for the thermal atomic layer deposition of NiAl on itself. The slab was cut from the crystal at rev-vdW-DF2's lattice (a = 2.881 Å), and is 6.2 Å thick, with its lowest 50% of atoms held and Al and Ni outermost. In rev-vdW-DF2 it had the lowest surface energy of 8 endings of 5 low-index faces that aren't polar, each in its smallest cell, at chemical potentials midway between those of the film's equilibria with its two neighbouring solids. In rev-vdW-DF2's tests of this slab with Cl, CO and an adatom, a finer k-mesh than the energies' moved an energy of adsorption by up to 0.02 eV (1.2%), a wider cell (where the site was the same) by 0.01 eV (1.1%), and more held layers by 0.04 eV (2.9%), where the percentages are of those energies' mean size.", "method": "Plane-wave PAW DFT in our DFT code. rev-vdW-DF2 made the structures and vibrations, from starts that learned potentials proposed, and r²SCAN+rVV10, optB88-vdW and RPBE are single points on those structures. optB88-vdW is close kin to rev-vdW-DF2, so their agreement shows little. RPBE has no dispersion, so it binds large fragments too weakly, to the slab and to each other. A star marks what is adsorbed. Energies are electronic, with no zero-point energy unless they say so. PET-MAD ran with D3 dispersion. The slab is Al32Ni32, with its lowest 32 atoms held, in a cell of 0.94 nm² by 25 Å, with a dipole correction. Its k-mesh is 2×2 shifted for structures and 3×3 for energies, which are extrapolated from a Gaussian smearing of 0.2 eV. Each energy had a search for lower electronic states. rev-vdW-DF2's also tested for a magnet, and the other methods have spin only where it found one. In a bond or a structure the slab's atoms are marked (s) and the layer's (l), and z is from the slab's highest atom under the layer alone. Atoms count as bonded within 1.22 times the sum of their covalent radii plus 0.1 Å, and hollows of different stacking aren't told apart. Wavenumbers are with the slab held still, so by the reduced mass the stretch of a bond to one of its atoms is too low, by up to about half where that atom is much the lighter. The layer is held still too, so the stretch of a heavy atom's bond to one of its light atoms can be several times too low. The layer serves as the surface. Its atoms stay near their places in the lowest arrangement found in which all touch the slab, and none of the slab's moves by over about 1.8 Å. Each energy is taken against that layer alone. Whatever the equation names is added to the whole layer. Whether such a layer would form, or last at a process's temperature, isn't tested here.", "the_layer_alone_in_rev-vdW-DF2": {"copies_by_their_bonds": {"Al to 2 Al and 2 Ni": 8, "Al to 2 Al": 4}, "contacts_of_bonding_length_between_copies": {"Al–Al": 24}}, "known_errors": ["Against 9 binding energies of H, O and small molecules on Ru, Rh and Ir, derived from measurements, the mean absolute error was 0.33 eV (29% of the mean size) in rev-vdW-DF2, 0.49 (43%) in r²SCAN+rVV10, 0.33 (29%) in optB88-vdW and 0.29 (25%) in RPBE. In rev-vdW-DF2, all of them were too strong. RPBE's error is mostly that of NH₃ and two alkanes, which it binds too weakly or not at all. In rev-vdW-DF2, 7 differences between them of over 0.2 eV (0.61 on average) were 25% off, and 100% had the right sign. So rev-vdW-DF2 missed our pass mark (0.2 eV and 25%, with differences under 50% off and 85% right in sign). Trends between faces are barely tested. No measured case had a halogen, a precursor or a large ligand, or was on Mo or a compound.", "That check is of clean faces. Among spectators only two values were checked, water's binding among O on Ru and CO's barrier to burning among O on Rh (with 0.44 of a layer, against the measured 0.5), and the mean absolute error was 0.18 eV (20% of the mean size) in rev-vdW-DF2, 0.33 (37%) in r²SCAN+rVV10, 0.18 (21%) in optB88-vdW and 0.27 (30%) in RPBE. These are too few for a pass.", "A lower arrangement may exist. A fragment that is no step's reactant has seldom had such a start.", "Of 161 random states and tops on covered faces, a search twice as long from another seed found one lower by over 0.1 eV for 29 (18%), by 1.12 eV at most, and only a higher one for 25. It found one for 1 of the 2 that had none.", "In 14 random cases with no spin in the narrower cells, VASP's r²SCAN+rVV10 gave the saddles' heights over their two ends within 0.008 eV of this program's on average (1.0% of their mean size), and 0.04 eV at worst."], "search": "The learned potential PET-MAD relaxed 112 starts, and then 64 changes to the lowest. Another learned potential relaxed the lowest again, with more starts. DFT relaxed 5 of the proposed structures.", "reaction": "3 CH4(g) → CH3CC* + 4.5 H2(g)", "its_energy_eV": {"covered": {"rev-vdW-DF2": 3.83, "r²SCAN+rVV10": 4.31, "optB88-vdW": 3.74, "RPBE": 4.84, "range": "1.10 eV, 26% of their mean size (0.57 eV without RPBE)", "signs": "agree"}, "clean": {"rev-vdW-DF2": 3.53, "r²SCAN+rVV10": 3.8, "optB88-vdW": 3.5, "RPBE": 4.51}}, "rise_from_the_clean_face_eV": {"rev-vdW-DF2": 0.3, "r²SCAN+rVV10": 0.51, "optB88-vdW": 0.24, "RPBE": 0.32, "range": "0.27 eV, 79% of their mean size (0.27 eV without RPBE)", "signs": "agree"}, "in_rev-vdW-DF2": {"bonded": "C to 4 Al; C to 2 Al", "bonded_on_the_clean_face": "C to 1 Al and 2 Ni; C to 1 Al and 1 Ni", "bonds_to_the_slab_Å": {"C1–Al(l)": [2.03, 2.13, 2.17], "C1–Al(s)": [2.29], "C2–Al(l)": [2.07, 2.1]}, "own_bonds_Å": {"C1–C2": 1.43, "C2–C3": 1.51, "C3–H4": 1.1, "C3–H5": 1.11, "C3–H6": 1.1}, "bader_charge_e": "not given, as its basins were doubtful", "work_function_eV": {"the_layer_alone": 4.4, "with_it": 4.08}, "wavenumbers_cm-1": "111 154 184 252 359 379 438 518 894 957 1033 1197 1337 1415 1417 2890 2936 2992", "structure_Å": "C1 0.00 0.00 2.46; C2 -0.23 1.24 3.13; C3 -0.20 1.31 4.64; H4 0.84 1.21 4.99; H5 -0.78 0.49 5.10; H6 -0.59 2.27 5.02; Al(s) -0.02 -0.14 0.18; Al(l) -1.02 -1.71 2.81; Al(l) -1.84 0.98 1.86; Al(l) 1.65 -1.28 2.04; Al(l) -0.07 2.99 2.00"}, "run_times": ["a search for a fragment's layers with the learned potential PET-MAD (84 atoms): 852 s on 16 vCPUs (AMD EPYC).", "anneals by molecular dynamics, and relaxations with a learned potential, and not DFT (76 atoms): 113 s on one shared H100.", "relaxations with a learned potential, and not DFT, 2 runs (76 to 82 atoms): 1 to 24 s each on one shared H100.", "rev-vdW-DF2 relaxation of a slab in our DFT code, 10 runs (76 to 82 atoms): 21 to 207 s each on 16 vCPUs (AMD EPYC, Intel Xeon).", "rev-vdW-DF2 single point on a slab in our DFT code, with a search for lower electronic states, 5 runs (76 to 82 atoms): 26 to 237 s each on 16 vCPUs (AMD EPYC).", "a search for a fragment's poses with the learned potential PET-MAD (82 atoms): 695 s on 16 vCPUs (Intel Xeon).", "r²SCAN+rVV10 single point on a slab in our DFT code, with a search for lower electronic states, 2 runs (76 to 82 atoms): 98 to 104 s each on 16 vCPUs (AMD EPYC).", "optB88-vdW single point on a slab in our DFT code, with a search for lower electronic states, 2 runs (76 to 82 atoms): 35 to 43 s each on 16 vCPUs (AMD EPYC, Intel Xeon).", "RPBE single point on a slab in our DFT code, with a search for lower electronic states, 2 runs (76 to 82 atoms): 23 to 43 s each on 16 vCPUs (AMD EPYC, Intel Xeon).", "rev-vdW-DF2 force constants of an adsorbate by finite differences in our DFT code (82 atoms): 1,137 s on 16 vCPUs (Intel Xeon)."]}